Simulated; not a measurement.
{"formula": "K2B12F12·4H2O", "space_group": "P-1", "property": "band gap", "method": {"name": "HSE06, without phonons or spin–orbit coupling, but for the values that name the coupling", "program": "dft", "known_error": "In our tests on crystals other than halides to which it gave 4 to 6 eV, HSE06 missed 14 measured band gaps by 0.4 eV on average, nearly always too narrow, and 28 edges of absorption by as much, either way."}, "notes": ["Coordinates of k are in the reciprocal axes of the conventional cell."], "caution": "The crystal's structure or ground state is in some doubt; see the notes after the results.", "structure": {"cell": {"a": 8.258, "b": 8.464, "c": 13.037, "alpha": 99.85, "beta": 103.02, "gamma": 103.89}, "sites": [["K", "2i", 0.0352, 0.3482, 0.3663], ["K", "2i", 0.4155, 0.1582, 0.1121], ["H", "2i", 0.0231, 0.0015, 0.1843], ["H", "2i", 0.0324, 0.0579, 0.7216], ["H", "2i", 0.0826, 0.3122, 0.6087], ["H", "2i", 0.2476, 0.4587, 0.6314], ["H", "2i", 0.2714, 0.0261, 0.8442], ["H", "2i", 0.4494, 0.1525, 0.8666], ["H", "2i", 0.4614, 0.4248, 0.3358], ["H", "2i", 0.5104, 0.4581, 0.7399], ["B", "2i", 0.0128, 0.5976, 0.1295], ["B", "2i", 0.0707, 0.4075, 0.0991], ["B", "2i", 0.0629, 0.714, 0.0324], ["B", "2i", 0.1556, 0.4079, 0.9851], ["B", "2i", 0.1511, 0.5966, 0.9433], ["B", "2i", 0.2036, 0.5983, 0.085], ["B", "2i", 0.2795, 0.9552, 0.4595], ["B", "2i", 0.3867, 0.7991, 0.4278], ["B", "2i", 0.406, 0.9732, 0.365], ["B", "2i", 0.3875, 0.8773, 0.565], ["B", "2i", 0.4196, 0.1547, 0.4637], ["B", "2i", 0.4071, 0.0961, 0.5879], ["O", "2i", 0.0437, 0.978, 0.7656], ["O", "2i", 0.127, 0.4136, 0.5869], ["O", "2i", 0.3923, 0.0535, 0.8865], ["O", "2i", 0.4742, 0.5491, 0.7156], ["F", "2i", 0.0155, 0.6747, 0.2319], ["F", "2i", 0.1316, 0.3274, 0.1775], ["F", "2i", 0.1003, 0.9208, 0.4293], ["F", "2i", 0.1054, 0.8877, 0.0542], ["F", "2i", 0.2841, 0.3326, 0.9762], ["F", "2i", 0.2713, 0.673, 0.8953], ["F", "2i", 0.2991, 0.6338, 0.375], ["F", "2i", 0.3324, 0.9647, 0.2573], ["F", "2i", 0.2963, 0.7776, 0.6191], ["F", "2i", 0.3283, 0.1687, 0.6578], ["F", "2i", 0.3561, 0.2814, 0.4307], ["F", "2i", 0.3715, 0.6663, 0.1524]], "relaxed_in": "r²SCAN", "starting_structure": "a measured one from the Crystallography Open Database"}, "values": {"band_gap_eV": 4.05, "gap_type": "direct", "valence_top_at": "Γ", "conduction_bottom_at": "Γ", "least_direct_gap_eV": 4.05, "band_gap_with_spin_orbit_eV": 4.05}, "ground_state": {"method": "r²SCAN", "program": "dft", "energy_above_hull_meV_per_atom": 241, "band_gap_eV": 3.11, "magnetic_order": "none"}, "notes_on_the_results": {"notes": ["The valence bands are as high at the zone-boundary point k = (0, 0.5, −0.5), to within 0.01 eV.", "Spin–orbit coupling doesn't change the gap in r²SCAN on this structure, and so is taken not to change HSE06's.", "The remaining notes are on the crystal's structure and ground state.", "The crystal's relaxation moved far from the starting structure."]}, "run_times": {"this_property": ["HSE06 single point with band energies (76 atoms, 8 k-points, bands at 4 k-points): 52 s on 32 vCPUs (Intel Xeon).", "r²SCAN+SOC single point with band energies (76 atoms, 18 k-points, with a search for the band edges over many further k-points): 63 s on 16 vCPUs (Intel Xeon).", "Together these used 45 vCPU-minutes.", "Of these, the runs added for a study of the band edges with spin–orbit coupling (methods run: r²SCAN+SOC) used 17 vCPU-minutes.", "A calculation may also rest on runs that weren't added for it."]}}